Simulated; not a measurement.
{"formula": "RhAs", "space_group": "Pnma", "property": "phonon spectrum", "method": {"name": "harmonic phonons by finite displacements in r²SCAN", "program": "The DFT code for the forces and phonopy 4.13 for the interpolation, with our own scripts for the force constants and sums", "known_error": "In our tests on crystals that r²SCAN makes metals without moments, the entropy at 298 K was typically 2% from the measured one and at worst 13% too low (13 crystals), the highest optical frequency at Γ, without any longitudinal shift, typically 4% and at worst 14% (14), and the zone's boundary wasn't tested."}, "notes": ["The force constants are from frozen waves at 9 distinct wavevectors, on a superlattice that is at least 13 Å across.", "The electrons are smeared by 0.15 eV, which weakens any anomaly that comes from the Fermi surface.", "The sums over the modes are given whether or not the crystal survives to each temperature, and leave out anharmonicity, thermal expansion and the electrons' part.", "The k-points can move a metal's low modes far: in our tests a denser mesh raised one by half in one metal, and made a large imaginary one real in another.", "An instability that the Fermi surface causes between the calculated wavevectors could be missed, as could a weak one to a uniform strain.", "The Debye temperature is that of a Debye spectrum with the same mean frequency, and can lie far from the usual one, which rests on the sound waves.", "The dispersion's lines are in the reciprocal axes of the conventional cell, and run from Γ up to the wave that doubles the primitive cell. A point with * is interpolated, which is least sure for the lowest branches, and can make a real mode imaginary.", "Wavevectors q are in the reciprocal axes of the conventional cell."], "structure": {"cell": {"a": 5.674, "b": 3.614, "c": 6.091}, "sites": [["Rh", "4c", -0.0009, 0.25, 0.1953], ["As", "4c", 0.1968, 0.25, 0.5861]], "relaxed_in": "r²SCAN", "starting_structure": "a measured one from the Crystallography Open Database"}, "values": {"has_imaginary_modes": false, "highest_frequency_cm-1": 265, "optical_frequencies_at_gamma_cm-1": [85, 97, 98, 100, 102, 129, 148, 152, 167, 177, 181, 183, 186, 192, 194, 196, 206, 228, 253, 259, 265], "frequencies_at_zone_boundary_cm-1": {"q = (0, 0, 1/2)": [63, 63, 71, 71, 101, 101, 120, 120, 131, 131, 141, 141, 182, 182, 188, 188, 194, 194, 195, 195, 246, 246, 262, 262], "q = (1/2, 0, 0)": [65, 65, 76, 76, 104, 104, 111, 111, 136, 136, 154, 154, 167, 167, 182, 182, 185, 185, 200, 200, 241, 241, 253, 253], "q = (1/2, 0, 1/2)": [75, 75, 94, 94, 97, 97, 102, 102, 145, 145, 146, 146, 177, 177, 177, 177, 188, 188, 196, 196, 248, 248, 257, 257], "q = (0, 1/2, 0)": [88, 88, 106, 106, 126, 126, 128, 128, 128, 128, 154, 154, 163, 163, 173, 173, 214, 214, 228, 228, 244, 244, 250, 250], "q = (0, 1/2, 1/2)": [93, 93, 98, 98, 108, 108, 136, 136, 146, 146, 149, 149, 157, 157, 177, 177, 209, 209, 227, 227, 247, 247, 249, 249], "q = (1/2, 1/2, 1/2)": [94, 94, 94, 94, 119, 119, 119, 119, 144, 144, 144, 144, 156, 156, 156, 156, 225, 225, 225, 225, 243, 243, 243, 243], "q = (1/2, 1/2, 0)": [102, 102, 102, 102, 132, 132, 132, 132, 141, 141, 141, 141, 156, 156, 156, 156, 222, 222, 222, 222, 240, 240, 240, 240]}, "dispersion_cm-1": {"(ζ, 0, 0)": {"ζ = 0": [0, 0, 0, 85, 97, 98, 100, 102, 129, 148, 152, 167, 177, 181, 183, 186, 192, 193, 196, 206, 228, 253, 259, 265], "ζ = 1/8*": [18, 23, 37, 84, 98, 100, 100, 101, 128, 143, 157, 167, 175, 181, 181, 183, 191, 195, 196, 204, 229, 253, 258, 263], "ζ = 1/4*": [36, 43, 69, 81, 96, 101, 102, 108, 125, 140, 164, 168, 169, 172, 180, 181, 188, 197, 198, 198, 232, 251, 256, 258], "ζ = 3/8*": [52, 61, 75, 87, 95, 103, 104, 120, 120, 144, 153, 166, 167, 170, 173, 181, 185, 193, 199, 200, 236, 247, 254, 254], "ζ = 1/2": [65, 65, 76, 76, 104, 104, 111, 111, 136, 136, 154, 154, 167, 167, 182, 182, 185, 185, 200, 200, 241, 241, 253, 253]}, "(0, ζ, 0)": {"ζ = 0": [0, 0, 0, 85, 97, 98, 100, 102, 129, 148, 152, 167, 177, 181, 183, 186, 192, 193, 196, 206, 228, 253, 259, 265], "ζ = 1/8*": [30, 37, 58, 88, 97, 98, 105, 109, 133, 149, 152, 163, 165, 177, 180, 197, 199, 199, 199, 205, 229, 254, 258, 259], "ζ = 1/4*": [63, 67, 89, 96, 105, 109, 112, 117, 141, 142, 155, 158, 159, 168, 170, 200, 205, 209, 213, 213, 230, 250, 254, 255], "ζ = 3/8*": [84, 89, 96, 103, 114, 117, 122, 128, 134, 149, 152, 154, 158, 164, 165, 187, 210, 215, 224, 229, 231, 247, 252, 253], "ζ = 1/2": [88, 88, 106, 106, 126, 126, 128, 128, 128, 128, 154, 154, 163, 163, 173, 173, 214, 214, 228, 228, 244, 244, 250, 250]}, "(0, 0, ζ)": {"ζ = 0": [0, 0, 0, 85, 97, 98, 100, 102, 129, 148, 152, 167, 177, 181, 183, 186, 192, 193, 196, 206, 228, 253, 259, 265], "ζ = 1/8*": [20, 20, 34, 83, 97, 98, 100, 104, 129, 146, 151, 166, 175, 183, 183, 189, 192, 193, 196, 205, 229, 254, 258, 265], "ζ = 1/4*": [37, 39, 66, 78, 96, 99, 100, 111, 129, 142, 145, 168, 169, 184, 186, 192, 192, 193, 195, 201, 233, 256, 257, 264], "ζ = 3/8*": [52, 56, 71, 80, 100, 101, 103, 119, 131, 136, 139, 155, 175, 185, 188, 190, 192, 195, 195, 196, 239, 252, 260, 264], "ζ = 1/2": [63, 63, 71, 71, 101, 101, 120, 120, 131, 131, 141, 141, 182, 182, 188, 188, 194, 194, 195, 195, 246, 246, 262, 262]}}, "density_of_states": {"bin_width_cm-1": 20, "percent_of_modes": [0, 0, 1, 4, 11, 11, 11, 15, 10, 8, 9, 7, 13, 0]}, "mean_frequency_cm-1": 161, "mean_frequency_by_element_cm-1": {"Rh": 140, "As": 183}, "debye_temperature_of_the_mean_frequency_K": 310, "widest_gap_cm-1": 0, "zero_point_energy_meV_per_atom": 30.0, "vibrational_free_energy_meV_per_atom": {"50 K": 30, "100 K": 26, "200 K": 7, "298 K": -23, "600 K": -157, "1000 K": -395}, "vibrational_entropy_J_per_K_mol_atoms": {"50 K": 2.9, "100 K": 10.9, "200 K": 24.5, "298 K": 33.6, "600 K": 50.6, "1000 K": 63.2}, "isochoric_heat_capacity_J_per_K_mol_atoms": {"50 K": 6.9, "100 K": 16.2, "200 K": 22.1, "298 K": 23.6, "600 K": 24.6, "1000 K": 24.8}, "isochoric_specific_heat_at_298_K_J_per_g_K": 0.265, "mean_on_site_force_constant_N_per_m": {"Rh": 134, "As": 161}, "rms_displacement_along_one_axis_at_298_K_Å": {"Rh": 0.076, "As": 0.07}, "rms_displacement_along_one_axis_at_0_K_Å": {"Rh": 0.037, "As": 0.037}, "rms_displacement_by_axis_at_298_K_Å": {"Rh": {"a": 0.073, "b": 0.083, "c": 0.071}, "As": {"a": 0.071, "b": 0.069, "c": 0.069}}}, "ground_state": {"method": "r²SCAN", "program": "dft", "energy_above_hull_meV_per_atom": 23, "magnetic_order": "none"}, "notes_on_the_results": {"notes": ["The zone's boundary is listed only where a wave doubles the cell. The softest mode there has 69% of its kinetic energy on Rh and 31% on As, and moves the atoms mostly along b. Rh moves furthest.", "The spectrum has no gap wider than 6 cm⁻¹."]}, "run_times": {"this_property": ["r²SCAN single point (8 atoms, 720 k-points): 24 s on 4 vCPUs (AMD EPYC).", "r²SCAN single point, 44 runs: from 20 s (8 atoms, 720 k-points) to 2.0 min (32 atoms, 180 k-points) on 16 vCPUs (AMD EPYC), summing to 45 min.", "phonopy, phonon spectrum and thermal properties from given force constants (8 atoms): 2 s on 4 vCPUs (AMD EPYC).", "phonopy, phonon density of states from given force constants (8 atoms): 2 s on 4 vCPUs (AMD EPYC).", "phonopy, phonon dispersion from given force constants (8 atoms): 2 s on 4 vCPUs (AMD EPYC).", "Together these used 12 vCPU-hours."]}}